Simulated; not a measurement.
{"step": "SiH2Cl* → SiHCl* + H*", "face": "Mo₃Si(110)", "about": "Part of a network of reactions for the thermal atomic layer deposition of Mo3Si on itself. The slab was cut from the crystal at rev-vdW-DF2's lattice (a = 4.891 Å), and is 6.7 Å thick, with its lowest 44% of atoms held and Si outermost. In rev-vdW-DF2 it had the lowest surface energy of 15 endings of 5 low-index faces that aren't polar, each in its smallest cell, at chemical potentials midway between those of the film's equilibria with its two neighbouring solids. In rev-vdW-DF2's tests of this slab with Cl, CO and an adatom, a finer k-mesh than the energies' moved an energy of adsorption by up to 0.008 eV (0.5%), a wider cell (where the site was the same) by 0.005 eV (0.3%), and more held layers by 0.05 eV (3.1%), where the percentages are of those energies' mean size.", "method": "Plane-wave PAW DFT in our DFT code. rev-vdW-DF2 made the structures and vibrations, from starts that learned potentials proposed, and r²SCAN+rVV10, optB88-vdW and RPBE are single points on those structures. optB88-vdW is close kin to rev-vdW-DF2, so their agreement shows little, and RPBE has no dispersion, so it binds large fragments too weakly. A star marks what is adsorbed. Each fragment is alone in its cell on a clean face, where a film that grows is crowded and rough. Energies are electronic, with no zero-point energy unless they say so. The slab is Mo48Si24, with its lowest 32 atoms held, in a cell of 1.35 nm² by 22.5 Å, with a dipole correction. Its k-mesh is 2×2 shifted for structures and 3×3 shifted for energies, which are extrapolated from a Gaussian smearing of 0.2 eV. Each energy had a search for lower electronic states. rev-vdW-DF2's also tested for a magnet, and the other methods have spin only where it found one. Wavenumbers are with the slab held still, so by the reduced mass the stretch of a bond to one of its atoms is too low, by up to about half where that atom is much the lighter. Reactants and products are each at their lowest found, and apart, from runs that aren't among those timed here. Atoms count as bonded within 1.22 times the sum of their covalent radii plus 0.1 Å, and hollows of different stacking aren't told apart.", "search": "The learned potential PET-MAD began 18 scans and 40 guesses with the bonds half made, and refined the lowest, which it also tried at 24 other places. Another learned potential climbed from 32 copies of the lowest tops. DFT tried 4 of the lowest paths, and a lower one may exist. Moves between sites and conformers are taken to be faster than the step. One calculator jumped between all these structures, which is the likely cause of any warning on its trajectory's energy.", "known_errors": ["Against 15 barriers of small molecules on Ru, Rh, Ir and NiAl, derived from measurements (three are those of functionals that match molecular beams, one of them RPBE), the mean absolute error was 0.41 eV (46% of the mean size) in rev-vdW-DF2, 0.50 (55%) in r²SCAN+rVV10, 0.35 (39%) in optB88-vdW and 0.16 (18%) in RPBE. On average rev-vdW-DF2 put the 7 from the gas 0.56 eV (77%) too low, the 5 splittings on the surface 0.29 eV (31%) too low and the 3 recombinations 0.28 eV (22%) too high. In rev-vdW-DF2, 29 differences between them of over 0.2 eV (0.87 on average) were 58% off, and 86% had the right sign. So rev-vdW-DF2 missed our pass mark (0.2 eV and 25%, with differences under 50% off and 85% right in sign). RPBE met it. Trends between faces are barely tested. No measured case had a halogen, a precursor or a large ligand, or was on Mo or a silicide.", "A random 162 steps were searched again on PET-MAD alone, about three times as hard and from another seed. In rev-vdW-DF2 its top was over 0.1 eV lower (about 14% of a typical barrier) in 24, and that much higher in 11. Only 10 of the lower ones were converged saddles that lead to the products, and those were at most 0.5 eV lower.", "As a test of the program alone, VASP made r²SCAN+rVV10 single points on the same structures for 1099 steps of smaller fragments without spin. Its barriers differed from our DFT code's by a mean 0.004 eV (0.6% of their mean size), and by at most 0.03."], "outcome": "The top is a saddle that was converged on DFT's forces, with a negative curvature along its mode. DFT relaxations from its two sides gave the structures before and after it. Those could stop at 0.05 eV/Å, so either may be a shelf and no true minimum.", "top_above_the_reactants_eV": {"rev-vdW-DF2": 0.12, "r²SCAN+rVV10": 0.02, "optB88-vdW": 0.22, "RPBE": 0.14, "range": "0.20 eV, 160% of their mean size (0.20 eV without RPBE)"}, "reaction_energy_eV": {"rev-vdW-DF2": 0.09, "r²SCAN+rVV10": 0.01, "optB88-vdW": 0.2, "RPBE": 0.14, "range": "0.19 eV, 173% of their mean size (0.19 eV without RPBE)", "signs": "too near zero to tell"}, "rates": {"about": "By transition-state theory, at kT/h over the highest in free energy of the top and the two sides, with no tunnelling, diffusion or count of equivalent paths. Where two fragments meet, a constant is per site, and is to be multiplied by both coverages. The adsorbate's atoms vibrate harmonically on a rigid slab, with imaginary modes and those under 50 cm⁻¹ raised to that, which understates the entropy of what is loosely bound.", "°C": [200, 300, 400], "forward": {"rev-vdW-DF2_zero_point_change_to_the_top_eV": -0.07, "rev-vdW-DF2_prefactor_over_the_top_at_300_°C_per_s": "7.0e+12", "log10_rate_constant_per_s": {"rev-vdW-DF2": [12.1, 12.3, 12.5], "r²SCAN+rVV10": [13.0, 13.1, 13.1], "optB88-vdW": [11.0, 11.4, 11.7], "RPBE": [11.6, 11.9, 12.1], "range": [2.0, 1.7, 1.4], "range_without_RPBE": [2.0, 1.7, 1.4]}}, "backward": {"rev-vdW-DF2_zero_point_change_to_the_top_eV": -0.05, "rev-vdW-DF2_prefactor_over_the_top_at_300_°C_per_s": "9.6e+12", "log10_rate_constant_per_s": {"rev-vdW-DF2": [13.0, 13.1, 13.1], "r²SCAN+rVV10": [13.0, 13.1, 13.1], "optB88-vdW": [13.0, 13.1, 13.1], "RPBE": [13.0, 13.1, 13.1], "range": [0.0, 0.0, 0.0], "range_without_RPBE": [0.0, 0.0, 0.0]}}}, "in_rev-vdW-DF2": {"apart": {"SiH2Cl*": "Si to 2 Mo and 2 Si; H to 1 Mo", "H*": "H to 3 Mo", "SiHCl*": "Si to 2 Mo and 2 Si; H to 1 Mo"}, "along_the_path": {"before": {"eV_against_the_top_on_the_structures_mesh": -0.07, "parting_Si1–H3_Å": 1.75, "bonded": "Si to 2 Mo and 2 Si; H to 1 Mo (×2)"}, "top": {"eV_against_the_top_on_the_structures_mesh": 0.0, "parting_Si1–H3_Å": 2.25, "bonded": "Si to 2 Mo and 2 Si; H to 1 Mo (×2)"}, "after": {"eV_against_the_top_on_the_structures_mesh": -0.04, "parting_Si1–H3_Å": 2.66, "bonded": "Si to 2 Mo and 2 Si; H to 1 Mo; H to 1 Mo and 1 Si"}}, "at_the_top": {"bonds_to_the_slab_Å": {"Si1–Si(s)": [2.41, 2.71], "Si1–Mo(s)": [2.43, 2.52], "H2–Mo(s)": [1.82], "H3–Mo(s)": [1.77]}, "own_bonds_Å": {"Si1–H2": 1.71, "Si1–Cl4": 2.05}, "bader_charge_e": -0.43, "bader_charges_e": {"Si1": 1.09, "H2": -0.51, "H3": -0.28, "Cl4": -0.72}, "work_function_eV": {"clean": 4.7, "with_it": 4.73}, "d_band_centre_of_the_bonded_atoms_when_clean_eV": -0.28, "largest_move_of_a_slab_atom_Å": 0.19, "wavenumbers_cm-1": "460i 56 81 148 212 270 528 573 587 1081 1553 1642", "structure_Å": "Si1 0.00 0.00 1.40; H2 -0.74 1.54 1.34; H3 0.66 -2.13 1.16; Cl4 -0.05 -0.10 3.45; Mo(s) 0.16 -1.57 -0.45; Mo(s) -0.61 1.56 -0.48; Si(s) -2.23 -0.64 0.00; Si(s) 1.85 0.68 0.02"}}, "run_times": ["a search for a fragment's poses with the learned potential PET-MAD (76 atoms): 143 s on 16 vCPUs (AMD EPYC).", "a search for a step's saddles with the learned potential PET-MAD (76 atoms): 621 s on 16 vCPUs (AMD EPYC).", "rev-vdW-DF2 search for a saddle and its ends in our DFT code, with the learned potential PET-MAD choosing the steps, 2 runs (76 atoms): 229 to 526 s each on 16 vCPUs (AMD EPYC).", "rev-vdW-DF2 relaxation of a slab in our DFT code (72 atoms): 31 s on 16 vCPUs (AMD EPYC).", "rev-vdW-DF2 single point on a slab in our DFT code, with a search for lower electronic states, 3 runs (72 to 76 atoms): 19 to 355 s each on 16 vCPUs (AMD EPYC).", "r²SCAN+rVV10 single point on a slab in our DFT code, with a search for lower electronic states, 2 runs (72 to 76 atoms): 95 to 197 s each on 16 vCPUs (AMD EPYC).", "optB88-vdW single point on a slab in our DFT code, with a search for lower electronic states, 2 runs (72 to 76 atoms): 30 to 61 s each on 16 vCPUs (AMD EPYC).", "RPBE single point on a slab in our DFT code, with a search for lower electronic states, 2 runs (72 to 76 atoms): 39 to 56 s each on 16 vCPUs (AMD EPYC).", "searches for saddles and their ends with a learned potential, and not DFT (76 atoms): 15 s on one shared H100.", "rev-vdW-DF2 force constants of an adsorbate by finite differences in our DFT code (76 atoms): 310 s on 16 vCPUs (AMD EPYC)."]}